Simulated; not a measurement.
{"formula": "CaSbF5", "space_group": "Cc", "property": "band gap", "method": {"name": "HSE06, without phonons or spin–orbit coupling, but for the values that name the coupling", "program": "dft", "known_error": "In our tests on 19 halides to which it gave over 6 eV, HSE06 was 2 eV narrower than the measured gap on average."}, "notes": ["The change that spin–orbit coupling makes to the gap is from HSE06 made self-consistent with it.", "Coordinates of k are in the reciprocal axes of the conventional cell."], "structure": {"cell": {"a": 8.474, "b": 6.853, "c": 8.443, "beta": 108.54}, "sites": [["Ca", "4a", 0, 0.004, 0], ["Sb", "4a", 0.013, 0.4553, 0.7748], ["F", "4a", 0.0238, 0.1218, 0.7555], ["F", "4a", 0.2315, 0.4982, 0.9798], ["F", "4a", 0.2614, 0.0775, 0.1513], ["F", "4a", 0.4438, 0.1604, 0.4586], ["F", "4a", 0.4496, 0.2149, 0.8578]], "relaxed_in": "r²SCAN", "starting_structure": "a calculated one from the Materials Project"}, "values": {"band_gap_eV": 6.05, "gap_type": "indirect, but nearly direct", "valence_top_at": "zone-boundary point k = (1, 0, 0)", "conduction_bottom_at": "zone-boundary point k = (0.5, 0.5, 0)", "least_direct_gap_eV": 6.07, "least_direct_gap_at": "zone-boundary point k = (0.5, 0.5, 0)", "band_gap_with_spin_orbit_eV": 6.01, "least_direct_gap_with_spin_orbit_eV": 6.02}, "ground_state": {"method": "r²SCAN", "program": "dft", "energy_above_hull_meV_per_atom": 61, "band_gap_eV": 5.18, "band_gap_with_spin_orbit_eV": 5.14, "magnetic_order": "none"}, "notes_on_the_results": {"notes": ["The remaining notes are on the crystal's structure and ground state.", "The crystal's relaxation began in space group P1 with 14 atoms in the primitive cell, and ended within 0.03 Å of the higher symmetry of space group Cc.", "Another structure of this formula, one from the Materials Project in space group Cmcm, lies 51 meV per atom below the crystal."]}, "run_times": {"this_property": ["HSE06 single point with band energies, 2 runs (14 atoms): 73 s (18 k-points, bands at 3 k-points) and 1.9 min (32 k-points, bands at 4 k-points) on 16 vCPUs.", "HSE06+SOC single point with band energies (14 atoms, 18 k-points, bands at 3 k-points): 5.3 min on 16 vCPUs (AMD EPYC).", "Together these used 2.3 vCPU-hours."]}}